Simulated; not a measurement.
{"formula": "La3Pd4As4", "space_group": "Immm", "property": "plasma frequency and Fermi velocity", "method": {"name": "r²SCAN", "program": "The DFT code and BoltzTraP2 26.3.1", "known_error": "In our tests on 28 metals, its plasma frequencies missed the measured ones by 13% in the median and were mostly too high, most of all in the magnets Fe and FeSn, at 1.7 and 2.6 times the measured."}, "notes": ["BoltzTraP2 interpolated the bands from 1149 irreducible k-points. The sums over the Fermi surface are at 300 K, without spin–orbit coupling. The plasma frequency is Drude's, unscreened. All electrons are taken to have one mean free path λ, which isn't calculated. Correlations that make electrons heavier are left out."], "structure": {"cell": {"a": 4.243, "b": 4.354, "c": 25.323}, "sites": [["La", "2a", 0, 0, 0], ["La", "4j", 0.5, 0, 0.3482], ["Pd", "4i", 0, 0, 0.2519], ["Pd", "4j", 0.5, 0, 0.0949], ["As", "4i", 0, 0, 0.4493], ["As", "4j", 0.5, 0, 0.1929]], "relaxed_in": "r²SCAN", "starting_structure": "a calculated one from the Alexandria database"}, "values": {"plasma_frequency_eV": 2.47, "rms_fermi_velocity_1e5_m_per_s": 3.78, "resistivity_times_mean_free_path_1e-16_ohm_m2": 31.8, "lowest_plasma_frequency_eV": 1.19, "highest_plasma_frequency_eV": 2.93, "resistivity_times_mean_free_path_along_best_axis_1e-16_ohm_m2": 22.3, "resistivity_times_mean_free_path_along_worst_axis_1e-16_ohm_m2": 125}, "ground_state": {"method": "r²SCAN", "program": "dft", "energy_above_hull_meV_per_atom": 35, "magnetic_order": "none"}, "notes_on_the_results": {"notes": ["The plasma frequency is 2.93 eV along a, 2.89 along b and 1.19 along c, with a root mean square of 2.47. On their own k-mesh, these sums have 0.35 states per eV and atom at the Fermi level.", "The resistivity times λ is 22.3 × 10⁻¹⁶ Ω m² along b, 24.1 along a and 125 along c, with a harmonic mean of 31.8."]}, "run_times": {"this_property": ["r²SCAN single point with band energies, 7 runs (11 atoms, 200 k-points): from 14 s (bands at 75 k-points) to 47 s (bands at 1,149 k-points) on 16 vCPUs (AMD EPYC), summing to 3.5 min.", "BoltzTraP2, band interpolation and Boltzmann transport, 4 runs (11 atoms): from 3 s (5 bands, 410 irreducible k-points) to 8 s (5 bands, 1,149 irreducible k-points) on 4 vCPUs (AMD EPYC), summing to 19 s.", "Together these used 56 vCPU-minutes."]}}